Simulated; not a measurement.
{"formula": "K2TeO3", "space_group": "P-3", "property": "point defect", "of": {"defect": "O vacancy"}, "method": {"name": "r²SCAN supercell at one k-point, searched from several starting structures in PBEsol, corrected for its size, and set against HSE06's band edges", "program": "VASP 6.6.1, with our DFT code for the band edges and the permittivity, and pydefect 0.10.1 for the correction", "known_error": "Seven anion vacancies' levels were 0.6 eV from measured ones on average; formation energies were 0.5 eV off for Schottky and Frenkel pairs, nearly all in halides, and a like calculation of neutral oxygen vacancies was 0.8 eV off."}, "notes": ["Charges from +2 to −2 were calculated, in a supercell of 72 atoms whose images lie 10.9 Å apart. There, at one mean-value k-point, away from Γ, VASP relaxed ten defect structures with PBEsol, and then, with r²SCAN, the best at each charge that the defect held. A relaxation stops, often at its first step in the second functional, once it is predicted to gain under 4 meV more in the first or 8 meV in the second, and that gain is counted. One that runs out of steps may have up to 50 meV left. The size correction (after Kumagai and Oba) uses a static permittivity of 5.6 to 7.1 by axis.", "The remaining notes are on the crystal's structure and ground state.", "The gap in r²SCAN is typically 20 to 30% too narrow, by our tests."], "caution": "Some of these results are doubtful; see the notes after them.", "structure": {"cell": {"a": 6.293, "c": 7.045}, "sites": [["K", "1a", 0, 0, 0], ["K", "1b", 0, 0, 0.5], ["K", "2d", "1/3", "2/3", 0.1211], ["Te", "2d", "1/3", "2/3", 0.6419], ["O", "6g", 0.1058, 0.3792, 0.7635]], "relaxed_in": "r²SCAN", "starting_structure": "a measured one from the Crystallography Open Database"}, "values": {"host_band_gap_eV": 4.76, "stable_charges": [2, 1, 0, -1], "transition_levels": [{"charges": "+2/+1", "above_valence_band_eV": 1.71, "below_conduction_band_eV": 3.04}, {"charges": "+1/0", "above_valence_band_eV": 1.98, "below_conduction_band_eV": 2.77}, {"charges": "0/-1", "above_valence_band_eV": 4.42, "below_conduction_band_eV": 0.33}], "formation_energy_with_fermi_level_at_valence_band_top_eV": {"+2": -2.54, "+1": -0.83, "0": 1.15, "-1": 5.57}, "formation_energy_with_fermi_level_in_mid_gap_eV": 1.15, "growth_for_these_energies": {"favours_the_defect": "most", "chemical_potentials_from_elements_at_0_K_eV": {"O": -2.04}, "in_equilibrium_with": ["solid K₂Te from the Materials Project"]}, "opposite_growth": {"chemical_potentials_from_elements_at_0_K_eV": {"O": -1.1}, "in_equilibrium_with": ["solid K₂TeO₄ from our own calculations"], "adds_to_formation_energy_eV": 0.94}, "unpaired_electrons": {"+2": 0, "+1": 1, "0": 0, "-1": 1}, "capture_of_a_carrier": {"charge_before": 1, "captures": "electron", "zero_phonon_line_eV": 2.77, "relaxation_energy_eV": 0.87, "mean_phonon_energy_meV": 52, "huang_rhys_factor": 16.6, "classical_barrier_to_nonradiative_capture_eV": 1.05, "emission_peak_if_radiative_eV": 1.91, "emission_width_at_300_K_eV": 0.57}}, "ground_state": {"method": "r²SCAN", "program": "our DFT code", "energy_above_hull_meV_per_atom": 0, "magnetic_order": "none"}, "notes_on_the_results": {"notes": ["Aligned by the mean electrostatic potential, HSE06's valence-band top lies 0.59 eV below r²SCAN's, and its conduction-band bottom 0.28 eV above r²SCAN's, whose gap is 3.89 eV with the supercell's settings. These values leave out spin–orbit coupling, which hardly changes the ground state's gap. Unless it is said below, a deep level stays put while those edges move, so its depth changes by that edge's shift.", "At a charge of +2, one O atom nearby moves 1.5 Å, to lie between two empty sites, and then has 2 Te at 2.01 Å and 2 K at 2.79 to 2.86 Å, while one other O atom moves 0.9 Å away from the site. At a charge of +1, with one unpaired electron and 92% of the atoms' spin on one Te and two O, its nearest Te (at first 1.86 Å away) moves about 0.05 Å outwards. At a charge of 0, its nearest Te (at first 1.86 Å away) moves about 0.1 Å inwards. At a charge of −1, with one unpaired electron and 61% of the atoms' spin on one Te and two O, its nearest Te (at first 1.86 Å away) moves about 0.25 Å inwards.", "At a charge of +1 the defect can capture an electron from the conduction-band bottom, which frees 2.77 eV. The atoms then move, by 4.6 amu^½ Å in mass-weighted distance, and give 0.87 eV to phonons, so the emission peaks at 1.91 eV. Of that relaxation, 0.35 eV is the correction for the cell's size, mostly for the ions' polarisation beyond it. The motion and its forces are only those within the cell. By the forces that set off that motion, the phonons' mean energy is 52 meV, and so the Huang–Rhys factor is 17. That makes the band 0.50 eV wide at half its height in the cold, and 0.57 eV at 300 K. The two states' parabolas cross 1.1 eV up, which is the classical barrier to capture without light. Any error in HSE06's gap passes into these energies. Stiff modes rule the phonons' mean energy, so the Huang–Rhys factor is a lower bound. The electron is taken from its band's edge, though by this method it first traps itself in this crystal, by 0.63 eV, which would lower the zero-phonon line by as much. In our tests in GaN, this method's emission peaks were 0.15 to 0.9 eV too low.", "These numbers aren't settled, and are only for information. With the Fermi level at the valence-band top, the formation energy came out at 11.20 eV at a charge of −2.", "O₂ is taken as no richer than at 1000 K and 1 bar, and all else is at 0 K. With the Fermi level less than 1.27 eV above the valence-band top its energy is below zero, so it would form until it had pushed the Fermi level back.", "By this method, the last electron at a charge of −1 is bound hardly more deeply, if at all, than one that traps itself in the perfect crystal, which gains 0.63 eV with its self-interaction avoided. So it may belong or pass to the host, and that charge may not be stable. Only the nearest neighbours are listed, so longer bonds may be left out. HSE06 often makes so wide a gap too narrow, by a few tenths of an eV or, in the widest, by over 2 eV, so levels may lie further from one edge or both than is given, and one just inside the true gap may be missed. The edges' error also passes into the formation energies of charged states, and of those with a shallow or localised carrier.", "Another form of this crystal is 3 meV per atom lower, so this one may be unstable to a distortion that this supercell can't hold."]}, "run_times": {"this_property": ["Our DFT code, r²SCAN single point (12 atoms, 4×4×4 k-mesh): 8 s on 4 vCPUs (AMD EPYC).", "Our DFT code, HSE06 single point with band energies (12 atoms, 3×3×3 k-mesh, bands at 3 k-points): 43 s on 16 vCPUs (AMD EPYC).", "Our DFT code, r²SCAN single point with band energies (12 atoms, 81 k-points, bands at 4 k-points): 9 s on 4 vCPUs (AMD EPYC).", "Our DFT code, r²SCAN DFPT Γ-point phonons, permittivity and Born charges with their ground state (12 atoms, 4×4×4 k-mesh, further k-points of its own for the field's response): 24 s on 16 vCPUs (AMD EPYC).", "pydefect, finite-size charge corrections, 13 runs: 2 to 3 s each on 4 vCPUs, summing to 30 s.", "Its runs, timed or not, include those on the perfect crystal, and any on an element, but not those behind its hull of competing phases."]}}